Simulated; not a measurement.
{"formula": "AgZn2InS4", "space_group": "I-42m", "property": "band gap under pressure", "method": {"name": "r²SCAN, from cells of slightly less and more volume with the shape and atoms relaxed, at 0 K", "program": "dft", "known_error": "In our tests of r²SCAN on nine mostly stiff crystals without moments, the gap's dE/d ln V was on average 1.0 eV from the measured one and its dE/dP 7 meV per GPa, though a soft crystal's error per GPa can be many times that."}, "notes": ["The remaining notes are on the crystal's structure and ground state.", "r²SCAN puts Cu's and Ag's filled d levels too high, so such a compound's gap is typically 0.6 to 1.1 eV too narrow, and can close."], "values": {"gap_slope_with_pressure_meV_per_GPa": 40.3, "gap_slope_with_log_volume_eV": -2.79, "least_direct_gap_slope_with_log_volume_eV": -2.79, "hydrostatic_bulk_modulus_GPa": 69.2}, "structure": {"cell": {"a": 5.588, "c": 11.236}, "sites": [["Ag", "2a", 0, 0, 0], ["Zn", "4d", 0, 0.5, 0.25], ["In", "2b", 0, 0, 0.5], ["S", "8i", 0.2455, 0.2455, 0.3637]], "relaxed_in": "r²SCAN", "starting_structure": "a calculated one, made by putting other elements into a structure from the Materials Project or the Crystallography Open Database and relaxing it with the learned potential PET-OMat"}, "ground_state": {"method": "r²SCAN", "program": "dft", "energy_above_hull_meV_per_atom": 18, "band_gap_eV": 1.52, "magnetic_order": "none"}, "notes_on_the_results": {"notes": ["With 2% less and more volume (steps of 0.02 in ln V), and the shape and atoms relaxed, the pressure changes by +1.45 and −1.32 GPa, which is a bulk modulus of 69.2 GPa. Each 1% of volume changes a by 0.36% and c by 0.27%.", "The r²SCAN gap changes by +57 meV when squeezed and by −55 meV when stretched, so dE/d ln V is −2.79 eV and dE/dP is 40.3 meV per GPa.", "The gap stays direct, so the least direct gap has nearly the same slope."]}, "run_times": {"this_property": ["r²SCAN relaxation in a fixed cell, 5 runs (8 atoms, 245 k-points): from 13 s (1 step) to 22 s (3 steps) on 4 vCPUs (AMD EPYC), summing to 88 s.", "r²SCAN single point with band energies, 3 runs (8 atoms, 75 k-points): from 9 s to 12 s (both of those: bands at 40 k-points) on 4 vCPUs (AMD EPYC), summing to 32 s.", "Together these used 8.0 vCPU-minutes."]}}